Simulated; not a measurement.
{"formula": "La5Pd5Au2", "space_group": "C2/m", "property": "orbital make-up of the electronic states", "method": {"name": "r²SCAN, with Löwdin's projections of the states", "program": "our DFT code", "known_error": "In our tests on 61 crystals, our DFT code and VASP agreed within 0.05 eV on a centre and 1 point on a share nine times in ten, but another choice of orbitals often changes a share by 10 to 60% of itself, and typically moves a centre by 0.1 eV, or by 0.3 for an early metal's d and 0.7 for a metal's p."}, "notes": ["Our DFT code projects the states on free atoms' orbitals, made orthogonal by Löwdin's method, and our own script averages over energy, so counts and shares are approximate.", "A shell's centre is the mean energy of the middle 80% of its filled states, over all its element's atoms, and its marks are the means around their 10% and 90% points. Its count includes its share of the bonds, so a formally empty shell has one too.", "Energies are from the Fermi level, and states are counted down to −12 eV, or −17 for La 5d. A shell may have gaps between its marks, so its centre is a mean and needn't be a level. Weight in a distant band can pull a mark far out, and the centre too.", "Densities of states are of both spins, and are converged to about 5%, except beside narrow peaks and in dips. Those at the Fermi level are averaged over about 0.1 eV, so beside a steep edge they take in its tail.", "The rest of the states lies in shells that aren't named, such as most elements' outer s, or in no orbital, as between the atoms. Most metals' empty p shells aren't projected on, so their neighbours' counts and shares take in part of that weight.", "The d shell of La is wide enough to take in part of the neighbours' states, so its weight in the filled states and at the Fermi level can be too high.", "The f shell of La is empty in the free atom, so its count is mixed in from other states, and its weight in the filled states and at the Fermi level depends much on the projection.", "These states are calculated without spin–orbit coupling, which would split Au 5d."], "values": {"filled_shells": {"La 5d": {"electrons_per_atom": 2.0, "centre_eV": -2.35, "lower_mark_eV": -5.0, "upper_mark_eV": -0.2}, "La 4f": {"electrons_per_atom": 0.2, "centre_eV": -2.35, "lower_mark_eV": -4.7, "upper_mark_eV": -0.2}, "Pd 4d": {"electrons_per_atom": 9.3, "centre_eV": -3.13, "lower_mark_eV": -4.2, "upper_mark_eV": -2.2}, "Au 5d": {"electrons_per_atom": 9.6, "centre_eV": -5.13, "lower_mark_eV": -5.6, "upper_mark_eV": -3.5}}, "states_at_the_fermi_level_per_eV_per_atom": 0.65, "mean_states_per_eV_per_atom_in_ranges_from_the_fermi_level": {"−1.5 to 0 eV": 0.42, "−0.3 to 0 eV": 0.62, "0 to 0.3 eV": 0.66, "0 to 1.5 eV": 0.95}, "shares_at_the_fermi_level_percent": {"La 5d": 60, "Pd 4d": 8, "La 4f": 6, "Au 5d": 1, "the rest": 25}, "states_at_the_fermi_level_per_eV_per_atom_of_its_element": {"La 5d": 0.93, "La 4f": 0.092, "Pd 4d": 0.12, "Au 5d": 0.057}}, "structure": {"cell": {"a": 15.85, "b": 4.143, "c": 11.399, "beta": 127.7}, "sites": [["La", "2a", 0, 0, 0], ["La", "4i", 0.0991, 0, 0.4198], ["La", "4i", 0.1975, 0, 0.8263], ["Pd", "2d", 0, 0.5, 0.5], ["Pd", "4i", 0.2818, 0, 0.3408], ["Pd", "4i", 0.4227, 0, 0.1355], ["Au", "4i", 0.3602, 0, 0.7434]], "relaxed_in": "r²SCAN", "starting_structure": "a calculated one from the Alexandria database"}, "ground_state": {"method": "r²SCAN", "program": "our DFT code", "energy_above_hull_meV_per_atom": 47, "magnetic_order": "none"}, "notes_on_the_results": {"notes": ["Within 1.5 eV of the Fermi level the density of states, per eV and atom and averaged over about 0.1 eV, is highest (1.70) at +1.40 eV. Within 1.5 eV of the Fermi level it is lowest (0.24) at −0.85 eV."]}, "run_times": {"this_property": ["Our DFT code, r²SCAN single point with density of states (12 atoms, 9×9×9 k-mesh, 17×17×17 k-mesh for the density of states): 3.5 min on 16 vCPUs (AMD EPYC)."]}}